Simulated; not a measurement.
{"formula": "KLiRuBr6", "space_group": "P312", "property": "band gap", "method": {"name": "HSE06, without phonons or spin–orbit coupling", "program": "dft", "known_error": "In our one test on a magnet of a 4d or 5d metal HSE06's gap was about 2 eV wider than the measured one, and in 44 magnetic insulators of 3d metals it missed by 0.7 eV on average."}, "notes": ["Whether the gap is direct is judged in the zone of the magnetic cell, which is twice as large as the crystal's primitive cell and folds its bands.", "The remaining notes are on the crystal's structure and ground state.", "r²SCAN+rVV10 can choose the wrong magnetic order, or give one to a crystal that really has none."], "caution": "The crystal's structure or ground state is in some doubt; see the notes after the results.", "structure": {"cell": {"a": 6.706, "c": 7.002}, "sites": [["K", "1a", 0, 0, 0], ["Li", "1d", "1/3", "2/3", 0.5], ["Ru", "1f", "2/3", "1/3", 0.5], ["Br", "6l", 0.3775, 0.0196, 0.707]], "relaxed_in": "r²SCAN+rVV10", "starting_structure": "a calculated one from the Alexandria database"}, "values": {"band_gap_eV": 1.57, "gap_type": "direct", "least_direct_gap_eV": 1.57}, "ground_state": {"method": "r²SCAN+rVV10", "program": "dft", "energy_above_hull_meV_per_atom": 51, "band_gap_eV": 0.36, "magnetic_order": "antiferromagnetic"}, "notes_on_the_results": {"notes": ["The remaining notes are on the crystal's structure and ground state.", "In its magnetic order, a distortion strains the crystal by up to 1.3% and shifts atoms by up to 0.08 Å, which is averaged out in the structure that is given.", "The ground state leaves out spin–orbit coupling, which is strong on Ru, and can change or remove the moments, and with them the order and any gap."]}, "run_times": {"this_property": ["HSE06 single point with band energies (18 atoms, 18 k-points, bands at 6 k-points, spin-polarised): 37 s on 32 vCPUs (Intel Xeon)."]}}